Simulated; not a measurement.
{"formula": "InSn3", "space_group": "Immm", "property": "plasma frequency and Fermi velocity", "method": {"name": "r²SCAN", "program": "The DFT code and BoltzTraP2 26.3.1", "known_error": "In our tests on 28 metals, its plasma frequencies missed the measured ones by 13% in the median and were mostly too high, most of all in the magnets Fe and FeSn, at 1.7 and 2.6 times the measured."}, "notes": ["BoltzTraP2 interpolated the bands from 2189 irreducible k-points. The sums over the Fermi surface are at 300 K, without spin–orbit coupling. The plasma frequency is Drude's, unscreened. All electrons are taken to have one mean free path λ, which isn't calculated. Correlations that make electrons heavier are left out.", "The remaining notes are on the crystal's structure and ground state.", "r²SCAN puts grey tin, the reference for Sn, about 0.1 eV per atom too far below white tin, the metal (against the real difference in Mehl et al., arXiv:2010.07168). So a metal's formation energy can be about 0.1 eV too high for each Sn atom, as our fit to measured intermetallics also finds, with a wide scatter. That changes its energy above the hull only where elemental Sn is a competing phase."], "values": {"plasma_frequency_eV": 8.6, "rms_fermi_velocity_1e5_m_per_s": 13.3, "resistivity_times_mean_free_path_1e-16_ohm_m2": 9.26, "lowest_plasma_frequency_eV": 8.1, "highest_plasma_frequency_eV": 8.86, "resistivity_times_mean_free_path_along_best_axis_1e-16_ohm_m2": 8.8, "resistivity_times_mean_free_path_along_worst_axis_1e-16_ohm_m2": 10.3}, "structure": {"cell": {"a": 3.241, "b": 5.546, "c": 12.102}, "sites": [["In", "2a", 0, 0, 0], ["Sn", "2c", 0.5, 0.5, 0], ["Sn", "4i", 0, 0, 0.2503]], "relaxed_in": "r²SCAN", "starting_structure": "a calculated one from the Alexandria database"}, "ground_state": {"method": "r²SCAN", "program": "dft", "energy_above_hull_meV_per_atom": 89, "magnetic_order": "none"}, "notes_on_the_results": {"notes": ["The plasma frequency is 8.86 eV along b, 8.81 along a and 8.10 along c, with a root mean square of 8.60. On their own k-mesh, these sums have 0.43 states per eV and atom at the Fermi level.", "The resistivity times λ is 8.80 × 10⁻¹⁶ Ω m² along b, 8.83 along a and 10.3 along c, with a harmonic mean of 9.26.", "The remaining notes are on the crystal's structure and ground state.", "The crystal's relaxation began in space group Imm2 with 4 atoms in the primitive cell, and ended within 0.03 Å of the higher symmetry of space group Immm."]}, "run_times": {"this_property": ["r²SCAN single point with band energies, 5 runs (4 atoms, 432 k-points): from 22 s (bands at 149 k-points) to 35 s (bands at 320 k-points) on 4 vCPUs (Intel Xeon), summing to 2.5 min.", "r²SCAN single point with band energies, 2 runs (4 atoms, 432 k-points): 23 s (bands at 903 k-points) and 26 s (bands at 2,189 k-points) on 16 vCPUs (Intel Xeon).", "BoltzTraP2, band interpolation and Boltzmann transport, 4 runs (4 atoms, 5 bands): from 14 s (149 irreducible k-points) to 48 s (2,189 irreducible k-points) on 4 vCPUs (AMD EPYC), summing to 1.7 min.", "Together these used 30 vCPU-minutes."]}}